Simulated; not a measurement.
{"material": "amorphous Zr₀.₆Zn₀.₄O₁.₆ on Si", "family": "amorphous insulators on silicon, germanium and other cubic channels", "design": {"channel": "Si", "host": "Zr", "guest": "Zn", "share": 0.4, "nitrogen": 0}, "what": "one cell of amorphous Zr₀.₆Zn₀.₄O₁.₆", "formula": "Zn17Zr25O67", "method": "Quenched from the melt with the learned potential PET-MAD, which also gave the vibrations, and relaxed with its cell in r²SCAN (our DFT code). The gap with vibrations is from one snapshot, so its difference from the gap at rest is noisy. A gap is at Γ. It passes over one filled level for every 20 anions, and up to as many empty ones that are spread over fewer than ten atoms. The optical permittivity is from r²SCAN in VASP.", "check_against_measurements": {"summary": "This method failed its check, against internal photoemission from one group on 12 channels and photoemission from seven groups on silicon. Between channels, a change in the insulator's conduction edge over the channel's valence edge was 0.68 eV off (root mean square), where 0.5 was allowed and predicting no change gives 0.70. A change of insulator was 0.69 eV off for electrons, against 0.64, and 0.87 for holes, against 0.92. Without silica, both were about twice as far off as predicting no change. Against internal photoemission, the conduction edges of insulators other than silica lay 0.5 eV too low on silicon, on average, and 0.5 eV too high on germanium. Barriers for holes were 0.7 eV too high on average, and Al₂O₃'s and HfO₂'s on silicon 0.9 to 2.3 eV too high. Nine of the alloy channels weren't compared, SiGe among them. The channel's gap, which the barrier for electrons subtracts, is unchecked, as are the density, the permittivity and the bonds.", "properties": {}}, "caveats": ["By our own rule, a cell is partly crystallised if its cations' strongest Bragg peak is over half a perfect crystal's. Glassy ones have 0.15 to 0.4 of it, and some lie between.", "The hybrid's gaps of these glasses can miss those of real films by about 2 eV either way. Silica's is 9.9 eV against a measured 8.9 (Afanas'ev and Stesmans, 2000)."], "quench_ps": 14.7, "partly_crystallised": false, "density_g_cm3": 5.497, "optical_permittivity_zz": 4.472, "gap_ev": {"r2scan": 3.662, "hse06": 4.82, "dielectric_dependent_pbe0": 5.307, "dielectric_dependent_pbe0_with_vibrations": 4.916}, "cations": {"Zn": {"anions_around": 4.235, "median_bond_angstrom": 1.995}, "Zr": {"anions_around": 6.56, "median_bond_angstrom": 2.136}}, "largest_force_left_ev_angstrom": 0.049, "structure_from_learned_potential": {"lattice_angstrom": [[11.152, 0.0, 0.0], [0.0, 11.152, 0.0], [0.0, 0.0, 11.152]], "sites_fractional": [["O", 0.6876, 0.5929, 0.8765], ["O", 0.7691, 0.7883, 0.071], ["O", 0.1741, 0.528, 0.7327], ["O", 0.9683, 0.36, 0.9381], ["O", 0.4081, 0.8226, 0.1293], ["O", 0.626, 0.8692, 0.268], ["Zr", 0.6132, 0.2656, 0.0206], ["Zr", 0.3472, 0.49, 0.0221], ["Zr", 0.0478, 0.6716, 0.0232], ["O", 0.991, 0.7545, 0.1943], ["Zr", 0.2346, 0.2519, 0.6052], ["O", 0.4972, 0.1655, 0.9096], ["O", 0.6315, 0.6296, 0.1623], ["Zr", 0.5877, 0.5128, 0.2965], ["Zr", 0.2333, 0.4346, 0.321], ["O", 0.3619, 0.1759, 0.4733], ["Zn", 0.2414, 0.7329, 0.4758], ["Zr", 0.9247, 0.3767, 0.1369], ["O", 0.4097, 0.102, 0.7084], ["O", 0.933, 0.9911, 0.9634], ["Zn", 0.0104, 0.773, 0.7019], ["Zn", 0.5812, 0.7943, 0.112], ["Zr", 0.7266, 0.9765, 0.3636], ["O", 0.7791, 0.5248, 0.3216], ["O", 0.7063, 0.4539, 0.5701], ["O", 0.1563, 0.8667, 0.4094], ["Zn", 0.4673, 0.8917, 0.332], ["O", 0.4041, 0.7414, 0.3944], ["O", 0.2719, 0.2565, 0.7875], ["O", 0.8811, 0.2821, 0.2916], ["Zn", 0.0716, 0.9142, 0.8987], ["O", 0.7124, 0.7084, 0.6298], ["O", 0.1341, 0.1006, 0.5514], ["O", 0.3651, 0.6455, 0.9128], ["Zr", 0.4711, 0.2321, 0.3199], ["O", 0.3507, 0.9362, 0.8601], ["Zn", 0.997, 0.8454, 0.3478], ["O", 0.7493, 0.1474, 0.9779], ["O", 0.642, 0.3325, 0.8189], ["Zn", 0.2747, 0.103, 0.8829], ["O", 0.6067, 0.6287, 0.4322], ["O", 0.8889, 0.1503, 0.7438], ["O", 0.631, 0.3385, 0.3401], ["Zr", 0.8239, 0.6804, 0.2135], ["Zr", 0.7691, 0.9717, 0.0354], ["Zn", 0.5164, 0.4216, 0.5382], ["Zn", 0.3507, 0.7065, 0.2348], ["O", 0.9214, 0.4535, 0.4896], ["O", 0.0793, 0.3317, 0.6804], ["O", 0.3651, 0.3908, 0.6316], ["Zr", 0.0776, 0.4921, 0.5721], ["O", 0.0979, 0.3916, 0.2095], ["Zn", 0.6626, 0.4993, 0.7388], ["Zr", 0.3512, 0.5682, 0.7446], ["O", 0.5716, 0.9583, 0.0224], ["O", 0.9669, 0.6456, 0.5988], ["O", 0.4166, 0.434, 0.8574], ["O", 0.1571, 0.8111, 0.0081], ["O", 0.4314, 0.4283, 0.3745], ["O", 0.124, 0.8978, 0.7355], ["O", 0.8075, 0.0217, 0.2047], ["O", 0.7469, 0.3752, 0.0815], ["Zr", 0.509, 0.0642, 0.5606], ["Zn", 0.7877, 0.724, 0.9011], ["O", 0.1672, 0.3529, 0.4703], ["O", 0.562, 0.2531, 0.6007], ["O", 0.1533, 0.5371, 0.9723], ["O", 0.3293, 0.721, 0.632], ["O", 0.2827, 0.0823, 0.057], ["Zr", 0.9553, 0.0735, 0.5879], ["O", 0.5116, 0.4285, 0.0899], ["Zn", 0.9491, 0.1179, 0.2662], ["Zr", 0.9331, 0.1744, 0.9178], ["O", 0.9866, 0.2007, 0.1049], ["O", 0.1095, 0.168, 0.9077], ["Zr", 0.2372, 0.0309, 0.4031], ["O", 0.307, 0.2777, 0.2451], ["O", 0.536, 0.1802, 0.1579], ["O", 0.7169, 0.8899, 0.8586], ["Zr", 0.7915, 0.3353, 0.4345], ["Zr", 0.5129, 0.7357, 0.5606], ["O", 0.9148, 0.0018, 0.4131], ["O", 0.8202, 0.1878, 0.531], ["Zn", 0.3239, 0.8047, 0.974], ["O", 0.5117, 0.5753, 0.6526], ["Zr", 0.7229, 0.8808, 0.6802], ["O", 0.9091, 0.5611, 0.1015], ["O", 0.5273, 0.8503, 0.712], ["O", 0.179, 0.5763, 0.4404], ["O", 0.302, 0.5562, 0.1913], ["O", 0.8389, 0.7567, 0.3842], ["Zr", 0.1778, 0.2069, 0.1251], ["Zn", 0.2928, 0.8918, 0.6905], ["Zr", 0.527, 0.9879, 0.8434], ["Zn", 0.434, 0.0293, 0.1155], ["O", 0.6269, 0.9043, 0.5122], ["Zn", 0.6586, 0.5196, 0.0225], ["O", 0.6428, 0.055, 0.7018], ["Zr", 0.4651, 0.2798, 0.7621], ["O", 0.8949, 0.9128, 0.64], ["O", 0.1267, 0.1019, 0.2792], ["O", 0.5989, 0.1041, 0.3961], ["Zr", 0.1334, 0.3751, 0.8606], ["Zn", 0.7246, 0.2183, 0.6982], ["O", 0.2497, 0.338, 0.0091], ["O", 0.3838, 0.0337, 0.2895], ["Zr", 0.8041, 0.6108, 0.5026], ["O", 0.3709, 0.9424, 0.5288], ["O", 0.9588, 0.7267, 0.8746]]}, "structure_after_r2scan": {"lattice_angstrom": [[10.929, 0.276, -0.056], [0.276, 10.941, -0.209], [-0.056, -0.209, 11.288]], "sites_fractional": [["O", 0.6872, 0.589, 0.8732], ["O", 0.7864, 0.7815, 0.0529], ["O", 0.1672, 0.539, 0.7327], ["O", 0.9593, 0.3606, 0.9037], ["O", 0.3991, 0.8161, 0.1379], ["O", 0.6577, 0.8503, 0.2511], ["Zr", 0.5979, 0.2741, 0.0252], ["Zr", 0.3358, 0.4997, 0.0303], ["Zr", 0.0295, 0.6901, 0.0171], ["O", 0.9886, 0.7502, 0.1949], ["Zr", 0.2397, 0.2462, 0.6075], ["O", 0.4871, 0.1685, 0.9053], ["O", 0.6367, 0.6203, 0.1458], ["Zr", 0.5836, 0.5113, 0.281], ["Zr", 0.2383, 0.4436, 0.3256], ["O", 0.3685, 0.1772, 0.4606], ["Zn", 0.2462, 0.7313, 0.4792], ["Zr", 0.91, 0.3898, 0.1942], ["O", 0.3962, 0.124, 0.685], ["O", 0.9253, 0.9905, 0.9797], ["Zn", 0.0091, 0.7721, 0.7064], ["Zn", 0.5686, 0.7702, 0.0858], ["Zr", 0.7487, 0.9608, 0.371], ["O", 0.7917, 0.5256, 0.3031], ["O", 0.7048, 0.455, 0.5699], ["O", 0.1849, 0.8506, 0.3616], ["Zn", 0.4917, 0.8536, 0.3105], ["O", 0.4087, 0.7308, 0.3921], ["O", 0.2605, 0.262, 0.7943], ["O", 0.879, 0.2707, 0.3246], ["Zn", 0.0825, 0.957, 0.9007], ["O", 0.7056, 0.7038, 0.6256], ["O", 0.1482, 0.0922, 0.5441], ["O", 0.3633, 0.654, 0.9193], ["Zr", 0.4803, 0.2319, 0.3144], ["O", 0.3449, 0.9459, 0.8552], ["Zn", 0.008, 0.8415, 0.342], ["O", 0.7328, 0.1399, 0.9752], ["O", 0.6462, 0.3276, 0.8175], ["Zn", 0.285, 0.1248, 0.8987], ["O", 0.6139, 0.6254, 0.4237], ["O", 0.9056, 0.1293, 0.7648], ["O", 0.6356, 0.3407, 0.334], ["Zr", 0.8094, 0.6947, 0.214], ["Zr", 0.7663, 0.9703, 0.0476], ["Zn", 0.5057, 0.426, 0.5361], ["Zn", 0.2848, 0.7428, 0.2431], ["O", 0.9138, 0.4409, 0.4897], ["O", 0.0779, 0.3332, 0.6732], ["O", 0.3614, 0.3939, 0.6409], ["Zr", 0.0725, 0.4877, 0.5686], ["O", 0.0912, 0.3993, 0.2239], ["Zn", 0.6636, 0.4976, 0.7337], ["Zr", 0.3465, 0.5764, 0.7513], ["O", 0.5642, 0.9357, 0.0175], ["O", 0.9619, 0.6467, 0.5928], ["O", 0.4142, 0.4355, 0.8668], ["O", 0.1436, 0.8244, 0.9992], ["O", 0.4313, 0.4338, 0.3748], ["O", 0.1053, 0.9235, 0.7238], ["O", 0.8176, 0.018, 0.2154], ["O", 0.7516, 0.3597, 0.0832], ["Zr", 0.511, 0.068, 0.5481], ["Zn", 0.7785, 0.7281, 0.8821], ["O", 0.18, 0.3538, 0.4698], ["O", 0.569, 0.2589, 0.5902], ["O", 0.1471, 0.5522, 0.9711], ["O", 0.3185, 0.7282, 0.637], ["O", 0.2921, 0.0855, 0.0664], ["Zr", 0.9782, 0.0528, 0.6094], ["O", 0.4955, 0.4212, 0.1147], ["Zn", 0.9576, 0.1126, 0.2762], ["Zr", 0.9184, 0.1856, 0.939], ["O", 0.9749, 0.2231, 0.1163], ["O", 0.1037, 0.1403, 0.9353], ["Zr", 0.2534, 0.0286, 0.3924], ["O", 0.3109, 0.2777, 0.2434], ["O", 0.5467, 0.1688, 0.155], ["O", 0.7148, 0.8958, 0.8509], ["Zr", 0.7718, 0.3082, 0.464], ["Zr", 0.5075, 0.7369, 0.5568], ["O", 0.9353, 0.9946, 0.4199], ["O", 0.8296, 0.1709, 0.5606], ["Zn", 0.3159, 0.8202, 0.9768], ["O", 0.5047, 0.5768, 0.651], ["Zr", 0.7197, 0.8795, 0.6737], ["O", 0.8978, 0.5585, 0.0956], ["O", 0.5233, 0.8536, 0.708], ["O", 0.1692, 0.5827, 0.4421], ["O", 0.2886, 0.5729, 0.1973], ["O", 0.8394, 0.7635, 0.3877], ["Zr", 0.1723, 0.2141, 0.1256], ["Zn", 0.2859, 0.9099, 0.6866], ["Zr", 0.5276, 0.9849, 0.8442], ["Zn", 0.4398, 0.0178, 0.1247], ["O", 0.6233, 0.9002, 0.5037], ["Zn", 0.7455, 0.5122, 0.006], ["O", 0.6326, 0.0582, 0.7014], ["Zr", 0.4691, 0.285, 0.7585], ["O", 0.8888, 0.8996, 0.6253], ["O", 0.1353, 0.1015, 0.2732], ["O", 0.6263, 0.1096, 0.4008], ["Zr", 0.1245, 0.3922, 0.8541], ["Zn", 0.7394, 0.2023, 0.7176], ["O", 0.2364, 0.3461, 0.0131], ["O", 0.4143, 0.0188, 0.2989], ["Zr", 0.8036, 0.6046, 0.4941], ["O", 0.3689, 0.9401, 0.5301], ["O", 0.9524, 0.7195, 0.8583]]}, "run_times": ["r²SCAN and HSE06 on the channel's crystal in our DFT code (8 atoms): 26 s on 16 vCPUs (Intel Xeon).", "melt, quench and vibrations of the glass with PET-MAD, 6 runs (109 atoms): 2,096 to 2,521 s each on 4 vCPUs (AMD EPYC).", "r²SCAN relaxation of the glass in our DFT code, 6 runs (109 atoms): 171 to 1,187 s each on 16 vCPUs (AMD EPYC, Intel Xeon).", "levels of the glass in our DFT code, once with HSE06 and twice with dielectric-dependent PBE0, 6 runs (109 atoms): 314 to 492 s each on 16 vCPUs (AMD EPYC, Intel Xeon).", "melt and quench of the insulator on the channel with PET-MAD, 10 runs (221 atoms): 831 to 1,867 s each on 16 vCPUs (AMD EPYC, Intel Xeon).", "r²SCAN relaxation of the stack in our DFT code, 10 runs (221 atoms): 110 to 210 s each on 16 vCPUs (AMD EPYC, Intel Xeon)."]}